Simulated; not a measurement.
{"material": "I4₁md NbP(001) on Pm-3m TaIr₃(100)", "family": "joints between two conductors", "design": {"substrate": "TaIr3", "film": "NbP", "fit": 1}, "method": "One abrupt interface between two stoichiometric slabs in vacuum, at 0 K, with the film strained to the substrate. Indices are on the axes of each space group's standard setting. Each crystal was relaxed beforehand in r²SCAN+rVV10 in VASP. The learned potential PET-MAD ranked its faces and endings, and with D3 chose the arrangement, and but for magnetic metals and some other magnets set the film's thinning and inner displacements and each slab's far face, which DFT holds as they are. On earlier builds of our DFT code (PAW, 480 eV, dipole correction), r²SCAN+rVV10 first relaxed up to 6 Å on each side of the interface, and the same atoms of each slab alone, for up to three pairs of endings. The reported pair is the one that then had the highest work of separation less the cost of its two cuts, which is the potential's less what the bare slabs gain in DFT. The (001) of NbP is cut with its metal outermost. Wherever its bare slab's outer plane isn't yet wholly of P, the method starts that slab again with its outer bilayer slid and turned over, so that each Nb lies over an atom of P in the next bilayer, and each P over one of Nb. The film is then joined to the substrate again. PET-MAD, with D3, tries 48 placings of the two relaxed slabs as rigid bodies, and r²SCAN+rVV10 relaxes the best. That cell ends 0.58 J/m² below the first, so it's reported, and its positions from the learned potential are that placing's. In the reported joined cell, NbP's outer plane is wholly of P. The other bare slab is the search's own, and may not be its lowest.", "check_against_measurements": {"summary": "The works were compared with published values for 30 pairs. The 6 pairs of solid elements, whose values rest on estimated surface energies, were 0.27 J/m² off (root mean square), but the 24 of a metal on a carbide, nitride or boride, mostly measured as liquid drops and then raised by 28% (the median by which the solid metals' calculated surface energies exceed their liquids' measured surface tensions), were 1.3 J/m² too high on average, and their differences hardly beat predicting none (1.15 against 1.26 J/m²). The work functions of 41 faces, nearly all of elements, were 0.31 eV off, and 0.11 eV too low on average. Works between other compounds, and the distance, are unchecked. About a fifth of the library was added after this comparison: most of its magnets, ordered alloys and semimetals, every crystal of over 24 atoms, and those with Pr, Nd or a noble gas.", "properties": {"work of separation": {"bar": "missed, with an error in a change of 1.18 J/m², against a bar of 0.45 and 1.44 for predicting no change", "least_change_taken_as_resolved": "1.45 J/m²"}, "contact potential": {"bar": "missed, with an error in a change of 0.41 eV, against a bar of 0.30 and 0.82 for predicting no change", "least_change_taken_as_resolved": "0.45 eV"}}}, "warnings": ["Nothing tests how far the two crystals would react in time, or whether this interface could be grown. Other faces, endings or oxygen contents can give very different values."], "caution": "Some of these results are doubtful; see the notes after them.", "substrate": {"formula": "TaIr3", "space_group": "Pm-3m", "lattice_lengths_A": [3.886, 3.886, 3.886], "face": "(100)", "cells_in_the_ending": 1, "outer_planes_before_relaxing": "Ir₂, TaIr at 1.9 Å", "on_the_relaxed_bare_face": "each element's outermost atom lies at a depth of 0.0 Å for Ir and 1.8 Å for Ta", "bare_work_function_eV": 5.04}, "film": {"formula": "NbP", "space_group": "I4_1md", "lattice_lengths_A": [3.334, 3.334, 11.399], "face": "(001)", "cells_in_the_ending": 1, "outer_planes_before_relaxing": "Nb, P at 0.9 Å, Nb at 2.8 Å", "on_the_relaxed_bare_face": "each element's outermost atom lies at a depth of 0.0 Å for P and 0.7 Å for Nb", "note": "The lattice lengths are the unstrained crystal's, and the bare levels the strained film's.", "bare_work_function_eV": 4.57}, "fit": "5 cells of NbP(001) on 4 of TaIr₃(100), with [120] along [010], in 60.4 Å² and 98 atoms; the film is strained by +4.2% and +4.2% in the plane and −3.5% along its normal", "values": {"work_of_separation_J_per_m2": 4.13, "shortest_distance_across_A": 2.24, "contact_potential_eV": -0.47}, "standard_errors": {}, "definitions": {"work_of_separation_J_per_m2": "The energy to part the interface into two relaxed slabs, with the film still strained.", "shortest_distance_across_A": "The shortest distance between an atom of the substrate and one of the film.", "contact_potential_eV": "The film's work function less the substrate's, on the bare faces that join."}, "search": ["the learned potential PET-MAD, with D3's dispersion, relaxed 32 placings of 2 pairs of endings, and has a work of separation of 5.07 J/m² for the first joined cell, against its own bare slabs", "TaIr₃ ends, before relaxing and in one cell of its face, in Ir₂, TaIr at 1.9 Å", "NbP ends, before relaxing and in one cell of its face, in Nb, P at 0.9 Å, Nb at 2.8 Å"], "other_endings": ["ranked 0.19 J/m² behind, before the first pair was started again, was the pair with TaIr₃ ending in TaIr, Ir₂ at 1.9 Å", "only the first pair of endings was started again, so the others' values aren't given"], "bonding": "shortest distance across 2.24 Å (P–Ir, the film's atom first); contacts within 1.17 times their covalent radii and 0.7 Å of both atoms' shortest: P–Ir 19.9 per nm² at 2.24–2.70 Å, Nb–Ir 6.6 per nm² at 2.84–2.86 Å", "structure": {"cell_A": [[7.772, 0.0, 0.0], [0.0, 7.772, 0.0], [0.0, 0.0, 38.4]], "symbols": "Ta Ir Ir Ir Ta Ir Ir Ir Ta Ir Ir Ir Ta Ir Ir Ir Ta Ir Ir Ir Ta Ir Ir Ir Ta Ir Ir Ir Ta Ir Ir Ir Ta Ir Ir Ir Ta Ir Ir Ir Ta Ir Ir Ir Ta Ir Ir Ir P Nb P Nb P Nb P Nb P Nb P Nb P Nb P Nb P Nb P Nb P Nb P Nb P Nb P Nb P Nb P Nb P Nb P Nb P Nb P Nb P Nb P Nb P Nb P Nb P Nb", "substrate_atoms": 48, "positions_from_the_learned_potential_A": [[0.01, 7.77, 7.59], [1.95, 1.94, 7.58], [0.0, 1.94, 9.46], [1.94, 7.77, 9.46], [0.0, 7.77, 11.47], [1.94, 1.94, 11.43], [0.0, 1.94, 13.36], [1.94, 7.77, 13.36], [7.77, 7.77, 15.39], [1.94, 1.94, 15.31], [0.0, 1.94, 17.15], [1.94, 7.77, 17.15], [0.01, 3.88, 7.59], [1.95, 5.82, 7.58], [0.0, 5.82, 9.46], [1.94, 3.89, 9.46], [0.0, 3.89, 11.47], [1.94, 5.83, 11.43], [0.0, 5.83, 13.36], [1.94, 3.88, 13.36], [7.77, 3.89, 15.39], [1.94, 5.83, 15.31], [0.0, 5.83, 17.15], [1.94, 3.89, 17.15], [3.89, 7.77, 7.59], [5.83, 1.94, 7.58], [3.89, 1.94, 9.46], [5.83, 7.77, 9.46], [3.89, 7.77, 11.47], [5.83, 1.94, 11.43], [3.89, 1.94, 13.36], [5.83, 7.77, 13.36], [3.89, 7.77, 15.39], [5.83, 1.94, 15.31], [3.89, 1.94, 17.15], [5.83, 7.77, 17.15], [3.89, 3.88, 7.59], [5.83, 5.82, 7.58], [3.89, 5.82, 9.46], [5.83, 3.89, 9.46], [3.89, 3.89, 11.47], [5.83, 5.83, 11.43], [3.89, 5.83, 13.36], [5.83, 3.88, 13.36], [3.89, 3.89, 15.39], [5.83, 5.83, 15.31], [3.89, 5.83, 17.15], [5.83, 3.89, 17.15], [0.94, 0.09, 30.82], [0.16, 5.53, 30.03], [2.49, 0.87, 28.12], [1.71, 6.31, 27.21], [1.71, 2.43, 25.36], [0.93, 0.1, 24.47], [0.15, 1.65, 22.6], [7.15, 7.09, 21.82], [2.48, 0.87, 19.19], [6.36, 4.75, 19.93], [2.5, 4.75, 30.82], [1.72, 2.43, 30.03], [4.05, 5.53, 28.12], [3.27, 3.2, 27.21], [3.26, 7.09, 25.36], [2.49, 4.76, 24.47], [1.71, 6.31, 22.6], [0.93, 3.98, 21.82], [4.04, 5.53, 19.19], [4.81, 0.09, 19.93], [5.6, 6.31, 30.82], [4.83, 3.98, 30.03], [7.15, 7.09, 28.12], [6.38, 4.76, 27.21], [6.37, 0.87, 25.36], [5.6, 6.31, 24.47], [4.82, 0.1, 22.6], [4.04, 5.54, 21.82], [0.93, 3.98, 19.19], [3.25, 3.2, 19.93], [7.16, 3.2, 30.82], [6.38, 0.87, 30.03], [0.94, 3.98, 28.12], [0.16, 1.65, 27.21], [0.16, 5.54, 25.36], [7.15, 3.2, 24.47], [6.37, 4.76, 22.6], [5.6, 2.43, 21.82], [5.59, 2.42, 19.19], [1.7, 6.31, 19.93], [4.05, 1.64, 30.82], [3.27, 7.09, 30.03], [5.6, 2.42, 28.12], [4.82, 0.09, 27.21], [4.82, 3.98, 25.36], [4.04, 1.65, 24.47], [3.26, 3.2, 22.6], [2.49, 0.88, 21.82], [7.14, 7.08, 19.19], [0.15, 1.64, 19.93]], "relaxed_positions_A": [[0.01, 7.77, 7.59], [1.95, 1.94, 7.58], [0.0, 1.94, 9.46], [1.94, 7.77, 9.46], [0.0, 7.77, 11.47], [1.94, 1.94, 11.43], [-0.0, 1.95, 13.37], [1.94, 7.78, 13.36], [7.76, 7.78, 15.38], [1.94, 1.96, 15.32], [-0.02, 1.96, 17.23], [1.91, 7.75, 17.2], [0.01, 3.88, 7.59], [1.95, 5.82, 7.58], [0.0, 5.82, 9.46], [1.94, 3.89, 9.46], [0.0, 3.89, 11.47], [1.94, 5.83, 11.43], [-0.01, 5.83, 13.36], [1.95, 3.88, 13.36], [7.77, 3.9, 15.39], [1.93, 5.84, 15.29], [0.04, 5.82, 17.22], [1.96, 3.94, 17.21], [3.89, 7.77, 7.59], [5.83, 1.94, 7.58], [3.89, 1.94, 9.46], [5.83, 7.77, 9.46], [3.89, 7.77, 11.47], [5.83, 1.94, 11.43], [3.88, 1.95, 13.36], [5.83, 7.78, 13.36], [3.88, 7.79, 15.38], [5.82, 1.95, 15.32], [3.89, 1.95, 17.27], [5.84, 7.8, 17.29], [3.89, 3.88, 7.59], [5.83, 5.82, 7.58], [3.89, 5.82, 9.46], [5.83, 3.89, 9.46], [3.89, 3.89, 11.47], [5.83, 5.83, 11.43], [3.89, 5.84, 13.36], [5.82, 3.89, 13.37], [3.89, 3.89, 15.38], [5.82, 5.84, 15.32], [3.84, 5.87, 17.2], [5.82, 3.89, 17.27], [1.13, -0.31, 30.76], [0.36, 5.13, 29.98], [2.68, 0.47, 28.06], [1.91, 5.91, 27.15], [1.9, 2.03, 25.3], [1.12, -0.3, 24.42], [0.35, 1.26, 22.55], [7.34, 6.7, 21.75], [2.72, 0.6, 19.2], [6.69, 4.41, 19.94], [2.69, 4.35, 30.76], [1.91, 2.03, 29.98], [4.24, 5.13, 28.06], [3.46, 2.8, 27.15], [3.46, 6.69, 25.3], [2.68, 4.36, 24.42], [1.9, 5.92, 22.52], [1.14, 3.57, 21.77], [4.38, 5.03, 19.21], [4.88, -0.39, 19.92], [5.8, 5.91, 30.76], [5.02, 3.58, 29.98], [7.35, 6.69, 28.06], [6.57, 4.36, 27.15], [6.57, 0.47, 25.3], [5.79, 5.91, 24.42], [5.02, -0.29, 22.54], [4.23, 5.13, 21.76], [1.07, 3.44, 19.21], [3.38, 2.88, 19.93], [7.35, 2.8, 30.76], [6.57, 0.47, 29.98], [1.13, 3.58, 28.06], [0.35, 1.25, 27.15], [0.35, 5.14, 25.3], [7.34, 2.8, 24.42], [6.55, 4.35, 22.54], [5.79, 2.02, 21.65], [5.82, 1.99, 18.7], [1.91, 5.89, 19.56], [4.24, 1.24, 30.76], [3.47, 6.69, 29.98], [5.79, 2.02, 28.06], [5.01, -0.31, 27.15], [5.01, 3.58, 25.3], [4.23, 1.25, 24.42], [3.46, 2.79, 22.55], [2.67, 0.48, 21.77], [7.21, 6.75, 19.19], [0.42, 1.16, 19.94]], "largest_force_eV_per_A": 0.048}, "notes_on_the_results": {"warnings": ["The joined cell has rearranged, moving an atom of Nb in NbP by 2.1 Å, and another search could end elsewhere.", "Alone, the slab of NbP has rearranged, moving an atom of Nb by 2.0 Å, much as in the joined cell. Its bare levels are that slab's, and the work is measured against it.", "The new slab is one more start, and not a search of the face's reconstructions, and the second joined cell is one more placing. A lower joined cell would have a higher work, and could have another line-up and dipole. The comparison with measurements had each search's own bare slabs and joined cell, so it doesn't test a work that is found this way.", "The pairs of endings were ranked before this one was started again, and another could come first if it were too. The standard errors don't allow for that, or for a tie between endings."]}, "run_times": ["structure search with the learned potential PET-MAD and D3 (98 atoms): 143 s on 16 vCPUs (AMD EPYC).", "r²SCAN+rVV10 relaxation of a slab in our DFT code, 5 runs (48 to 98 atoms): 43 to 233 s each on 16 vCPUs (Intel Xeon).", "r²SCAN+rVV10 single point of a slab in our DFT code, 5 runs (48 to 98 atoms): 25 to 305 s each on 16 vCPUs (AMD EPYC, Intel Xeon).", "r²SCAN+rVV10 single point of a slab in our DFT code, 2 runs (98 atoms): 256 to 302 s each on 16 vCPUs (Intel Xeon).", "r²SCAN+rVV10 single point of a slab in our DFT code, 3 runs (48 to 50 atoms): 34 to 111 s each on 8 vCPUs (AMD EPYC, Intel Xeon).", "r²SCAN+rVV10 relaxation of a slab in our DFT code (50 atoms): 76 s on 8 vCPUs (AMD EPYC).", "search of a film's placings with the learned potential PET-MAD and D3 (98 atoms): 41 s on 16 vCPUs (Intel Xeon).", "r²SCAN+rVV10 relaxation of a slab in our DFT code (98 atoms): 324 s on 16 vCPUs (Intel Xeon)."]}